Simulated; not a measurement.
{"formula": "Zr4GeAs", "space_group": "P4/mcc", "property": "optical response and colour of a metal", "method": {"name": "r²SCAN", "program": "dft", "known_error": "In our tests on 21 metals, its reflectance near 633 nm missed the measured one by 4 percentage points in the median, but by 19 to 28 in copper, TiN and AuAl₂, and in an earlier test by 38 in VN."}, "notes": ["The spectrum is that of independent particles, without local fields or spin–orbit coupling. The free electrons' damping isn't calculated, but taken as 0.1 eV. The transitions between bands are smeared by 0.1 eV, and their lifetimes, which would smooth peaks and dips, are left out.", "A reflectance is a flat surface's at normal incidence, and the colour is that of its mirror reflection in daylight. They and ε are means over polarisations. The film is free-standing and has that mean ε, and the sunlight is AM1.5G. The sphere is far smaller than the wavelength, and a value for a range is a mean over photon energy.", "The lowest plasmon is taken as the first energy at which ε₁ rises through zero with an ε₂ under 2, or under 5 if that zero is sharp. The strongest peak of energy loss can lie far higher. Over 8 eV ε₁ often grazes zero, so the plasmon can be many eV wide, and another zero could have counted. Its energy hasn't been tested against measurement."], "structure": {"cell": {"a": 6.606, "c": 5.471}, "sites": [["Zr", "8m", 0.1572, 0.343, 0], ["Ge", "2a", 0, 0, 0.25], ["As", "2c", 0.5, 0.5, 0.25]], "relaxed_in": "r²SCAN", "starting_structure": "a calculated one from the Alexandria database"}, "values": {"unscreened_plasma_energy_of_free_electrons_eV": 3.43, "least_unscreened_plasma_energy_over_polarisations_eV": 2.02, "polarisation_of_plasmon_and_onset": "along c", "lowest_plasmon_eV": 17.66, "interband_onset_eV": null, "reflectance_percent": {"450 nm": 49, "550 nm": 51, "633 nm": 54, "650 nm": 55}, "permittivity_at_633_nm": {"ε1": 1.8, "ε2": 21}, "interband_ε2": {"0.5 eV": 49, "0.75 eV": 35, "1 eV": 32, "1.25 eV": 29, "1.5 eV": 25, "2 eV": 20, "3 eV": 14, "5 eV": 11}, "colour_CIELAB": {"L*": 77, "a*": 2, "b*": 3, "C*": 4}, "sunlight_absorbed_by_an_opaque_piece_percent": 44, "daylight_through_a_10_nm_film_percent": 24, "width_of_hyperbolic_range_eV": 0.0, "absorption_of_a_small_sphere_in_water_um2_per_um3": {"400 to 700 nm": 14, "700 to 1350 nm": 4.5}, "mean_interband_ε2_from_800_to_2500_nm": 33}, "ground_state": {"method": "r²SCAN", "program": "dft", "energy_above_hull_meV_per_atom": 17, "magnetic_order": "none"}, "notes_on_the_results": {"notes": ["The free electrons' plasma energy is 3.43 eV (2.0 across c and 5.2 along c). The plasmon is given for light polarised along c, where the crystal conducts best. That polarisation's ε₁ first rises through zero at 2.37 eV, but with an ε₂ of 12 that is too damped to count as a plasmon. The lowest zero that is sharp, or has little loss, is the plasmon at 17.66 eV.", "For light polarised along c, the ε₂ of the transitions between bands is already over 1 at 0.3 eV, the lowest energy that is looked at, so no onset is given. A clear window, in which it stays under 1 just above the plasmon, is looked for only where the plasmon lies under 5 eV.", "At 633 nm, by axis, ε is 5.3 + 23i across c and −5.3 + 16i along c. Depending on the polarisation, it reflects 53% across c and 58% along c, a contrast of 5 points.", "The absorption of a small sphere of it in water has no strong, clear peak between 0.5 and 5 eV, but rises to 41 μm² per μm³ by 5 eV. The sphere's plasmon needs ε₁ near −3.5 and a small ε₂.", "From 0.3 eV, the lowest energy that is looked at, to 2.36 eV, ε₁ is negative for one polarisation and positive for another, and that is the widest of several such stretches. But to count as hyperbolic it has to be larger in size than ε₂ in both, and no such range is 0.05 eV wide. Within that stretch it comes nearest at 1.29 eV, where ε is 13 + 27i across c and −16 + 33i along c."]}, "run_times": {"this_property": ["r²SCAN single point with independent-particle optics (12 atoms, 250 k-points, 189 bands, k·p interpolation between the k-points): 2.1 min on 4 vCPUs (AMD EPYC)."]}}